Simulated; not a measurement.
{"film": "hydrogenated amorphous silicon carbonitride (SiCN:H) with 39% H", "guest": "Mg", "charge": "0", "method": "Plane-wave PAW DFT in our DFT code, at Γ, in fixed periodic cells with one added atom of the guest. Many starts were proposed by a learned potential, and r²SCAN found every structure here, with a cutoff of 330 eV, coarse grids and a held total spin. Energies are single points at those structures, with a free spin and the program's search for lower electronic states, in r²SCAN, r²SCAN+rVV10 and PBEsol at 570 eV, and in HSE06 and DD-PBE0 at 510 eV. (The cutoffs are smooth, and the program's warnings quote their upper ends, 10% higher.) Another method may prefer another site, spin or path than r²SCAN's. DD-PBE0 is PBE0 with 1/ε∞ of exact exchange, here 0.3. A full shell with a wide gap was tested for a magnetic state only in r²SCAN. There is no spin–orbit coupling, and no thermal or zero-point term. A cell's highest filled and lowest empty Kohn–Sham levels are given where they lie at the guest, shifted for its images, which can put them outside the gap.", "cells": "The film is modelled by 5 periodic cells, with no surface, which were chosen from 12 for a low energy and a wide gap. Each was built from chosen groups, with no dangling bond, by Wooten, Winer and Weaire's bond switching on our own rough springs, at a chosen 1.9 g/cm³, so its chemistry is assumed, and a deposited film has more defects. The learned potential PET-MAD-S 1.6 then relaxed each, with or without a brief anneal, and kept whichever of 50 or more local disturbances lowered it, and r²SCAN+rVV10 relaxed it to zero stress. This record uses 4 of them.", "check_against_measurements": "This film and charge haven't been checked. In the method's main check, which it missed, singly charged ions' barriers in SiO₂ and As₂Se₃ were about a quarter too low. Six looser comparisons were from 56% too low to 31% too high, and four disputed or doubtful measurements were missed by factors of 2 to 9.", "known_errors": "Cells' barriers scatter by a median 21% of their mean. A missed chain leaves a barrier too high, and a missed site too low. Searched twice as hard from another seed, 11 barriers under 2.8 eV moved by a mean of 7% (37% at worst). Higher ones are usually too high: 11 moved by a mean of 12% (39% at worst), mostly downwards. The RPA, at r²SCAN's structures, differed from 113 full shells' barriers by a mean of 4%, and VASP's r²SCAN from 14 barriers by 1%. In cells four times as large, 9 barriers at charge +1 moved by a mean of 1.4%, and 3 other saddles weren't found again. Real films have rarer and deeper traps, and other defects, than a few small cells do.", "film_alone": {"atoms_in_a_cell": {"Si": 36, "N": 22, "C": 28, "H": 54}, "density_g_per_cm3": 1.89, "r²SCAN_permittivity_at_Γ_as_a_median_of_three_cells": {"static": 4.92, "optical": 3.31}, "gap_at_Γ_eV": {"r²SCAN": 4.04, "r²SCAN+rVV10": 3.95, "PBEsol": 3.52, "HSE06": 4.76, "DD-PBE0": 5.89}}, "definitions": "A cell's barrier is the highest top on the lowest chain of hops found that takes the guest from its lowest site to a site at least 10 Å away, and counts from the lowest site. The search, in r²SCAN, pulled the guest from the low sites in many directions, ran elastic bands between some of them, converged the saddles that mattered, and relaxed to both sides of each. The other methods were run only at the first site and r²SCAN's one or two highest tops, so they can miss their own highest. It's that atom's own barrier, with no field and no other defect. The charge is the whole cell's, and the barrier has no correction for its images. The film's strain energy is that of its atoms as they stand, with the guest taken away, over the untouched film. Its lasting change compares the last site with the first, each emptied and relaxed. Two of the film's atoms count as bonded up to 0.33 Å over their covalent radii's sum, unless both are Si, Ge, B or P and they share two or more N, O or C neighbours. A bond is listed as broken or made only if their distance also changes by over 0.5 Å, and a metal's contacts with metals, Si or Ge aren't listed.", "this_charge's_mean_energy_over_the_stablest_at_mid-gap_eV": {"r²SCAN": 0.0, "HSE06": 0.0}, "mean_barrier_eV": {"r²SCAN": 2.82, "r²SCAN+rVV10": 2.77, "PBEsol": 2.42, "HSE06": 2.77, "DD-PBE0": 2.83}, "methods_spread_percent_of_r²SCAN's": 15, "methods_agree_on_the_cells'_order": true, "rates": {"about": "log₁₀ of the rate a second of such a move, from each method's mean barrier, with an assumed prefactor of 10¹³ a second, no field, and the film and the charge unchanged. An error of 0.2 eV is 1.5 powers of ten at 400 °C.", "100 °C": {"r²SCAN": -25.1, "r²SCAN+rVV10": -24.4, "PBEsol": -19.7, "HSE06": -24.4, "DD-PBE0": -25.2, "r²SCAN's_slowest_and_fastest_cells": [-32.8, -21.5]}, "400 °C": {"r²SCAN": -8.1, "r²SCAN+rVV10": -7.7, "PBEsol": -5.1, "HSE06": -7.7, "DD-PBE0": -8.2, "r²SCAN's_slowest_and_fastest_cells": [-12.4, -6.1]}}, "by_cell": {"cell 1": {"search": "9 paths that a learned potential proposed, 86 pulls (4 of them drawing together atoms of the film that had lost a bond) and 9 bands met 86 sites and 31 converged saddles, in 9,162 force calls, of which the last 3,801 gained little or nothing.", "barrier_eV": {"r²SCAN": 2.7, "r²SCAN+rVV10": 2.68, "PBEsol": 2.48, "HSE06": 2.78, "DD-PBE0": 2.79}, "r²SCAN": {"lowest_site": {"film's_bonds_changed": {"broken": {"N–H": 1}}, "neighbours_Å": "H 1.71, N 2.03, N 2.21, N 2.26", "guest's_Bader_charge_e": 1.67, "cell's_moment_μB": 0, "film's_strain_energy_eV": 5.38, "atoms_within_3.6_Å_of_the_guest_xyz": "H -1.11 1.13 0.62; N 1.71 -1.04 0.34; N -1.36 -1.73 -0.14; N 0.89 -0.10 -2.07; H -1.94 -1.62 0.70; Si 1.75 -1.54 -1.27; H -2.08 0.09 2.13; H -1.77 1.04 -2.36; H -1.50 2.69 -0.54; H 0.58 2.76 1.51; Si -0.43 -3.25 0.06; Si 1.95 -2.19 1.55; Si -2.42 -1.79 -1.56; Si -0.28 -0.53 -3.35; Si 1.88 1.31 -2.73; H 1.48 3.10 -1.03"}, "highest_top": {"distance_from_the_lowest_site_Å": 10.5, "film's_bonds_changed_since_then": "none", "neighbours_Å": "H 1.69, N 2.07, H 2.07, H 2.09, H 2.09", "guest's_Bader_charge_e": 1.68, "cell's_moment_μB": 0, "film's_strain_energy_eV": 6.74, "atoms_within_3.6_Å_of_the_guest_xyz": "H -0.92 1.22 -0.72; N -0.38 -1.61 -1.23; H 0.34 -1.08 -1.74; H 2.03 0.05 0.50; H -0.89 -0.25 1.87; C 1.73 0.39 1.52; Si 0.39 -0.20 2.69; H 1.75 1.48 1.55; N 2.77 -1.05 -0.71; H 1.36 2.88 0.39; H -0.66 2.83 -1.55; H 2.62 0.05 2.05; Si 0.48 -3.17 -0.98; Si -1.55 -1.67 -2.60; H -2.32 -0.43 -2.67; N 1.78 0.00 -3.11"}, "hops": [{"top_eV": 1.12, "neighbours_at_the_top_Å": "H 1.70, N 1.98, N 2.20", "next_site_eV": 0.73, "neighbours_there_Å": "H 1.71, N 1.96, H 2.27", "guest_moves_Å": 2.3, "film's_largest_move_Å": 4.4, "lesser_sites_passed": 1}, {"top_eV": 2.37, "neighbours_at_the_top_Å": "H 1.69, N 2.10, H 2.15", "next_site_eV": 1.29, "neighbours_there_Å": "H 1.73, N 2.10, N 2.25, N 2.39", "guest_moves_Å": 7.1, "film's_largest_move_Å": 5.2, "lesser_sites_passed": 2}, {"top_eV": 2.7, "neighbours_at_the_top_Å": "H 1.69, N 2.07, H 2.07, H 2.09, H 2.09", "next_site_eV": 2.16, "neighbours_there_Å": "H 1.69, H 2.01, N 2.06, H 2.11, H 2.26", "guest_moves_Å": 3.8, "film's_largest_move_Å": 4.1}], "film's_bonds_changed_at_the_end": "none", "lasting_change_in_the_film_eV": 1.45}}, "cell 2": {"search": "12 paths that a learned potential proposed, 185 pulls (22 of them drawing together atoms of the film that had lost a bond) and 4 bands met 123 sites and 50 converged saddles, in 12,231 force calls, of which the last 7,128 gained little or nothing.", "barrier_eV": {"r²SCAN": 3.39, "r²SCAN+rVV10": 3.35, "PBEsol": 3.08, "HSE06": 3.36, "DD-PBE0": 3.42}, "r²SCAN": {"lowest_site": {"film's_bonds_changed": {"broken": {"Si–N": 1, "N–H": 1}, "made": {"Si–H": 1}}, "neighbours_Å": "N 2.00, N 2.05, N 2.17, N 2.17, H 2.22", "guest's_Bader_charge_e": 1.73, "cell's_moment_μB": 0, "highest_filled_level": {"over_the_film's_valence_edge_eV": 0.21, "share_on_the_guest": 0.01}, "film's_strain_energy_eV": 5.59, "atoms_within_3.6_Å_of_the_guest_xyz": "N 0.33 1.95 0.26; N 0.48 -0.01 -1.99; N -2.13 0.34 -0.26; N 2.13 -0.38 0.17; H 0.54 -2.05 0.68; H -1.28 -1.92 0.73; C -0.35 -2.04 1.31; Si 2.13 -0.50 -1.48; Si 0.57 1.90 1.90; H -2.71 -0.48 -0.11; H 0.12 -0.66 -2.69; C -0.92 0.83 2.56; H -1.44 -2.08 -1.54; Si -2.35 1.26 1.32; Si 0.17 1.64 -2.52; Si -0.34 -0.95 2.86; N -1.35 2.28 -2.01; Si 1.21 3.18 -0.45; N 2.17 1.29 2.34; Si 3.20 0.34 1.26; Si -2.71 1.28 -1.72; H -0.41 -3.06 1.69; H 2.24 -1.90 -1.98"}, "highest_top": {"distance_from_the_lowest_site_Å": 5.7, "film's_bonds_changed_since_then": {"broken": {"Si–H": 1}, "made": {"Si–N": 1}}, "neighbours_Å": "H 1.69, H 1.92, H 1.98, H 2.11, H 2.26", "guest's_Bader_charge_e": 1.65, "cell's_moment_μB": 0, "film's_strain_energy_eV": 5.77, "atoms_within_3.6_Å_of_the_guest_xyz": "H 0.27 -1.30 -1.03; H -0.40 1.87 0.16; H -1.29 -0.33 1.46; H 1.25 1.51 -0.79; H 0.15 -1.47 1.70; C -0.49 -0.69 2.13; C 0.45 2.21 -0.48; H 1.32 1.31 2.25; H -0.80 0.52 -2.99; Si 0.26 0.75 3.12; N -2.44 2.09 0.98; H 2.21 0.75 -2.43; Si -0.63 2.82 -1.96; H -1.04 -2.69 -2.09"}, "hops": [{"top_eV": 2.96, "neighbours_at_the_top_Å": "H 1.85, N 2.00, N 2.10, H 2.14, H 2.15, H 2.15, H 2.16", "next_site_eV": 0.44, "neighbours_there_Å": "H 1.73, N 1.96, N 2.17, H 2.25", "guest_moves_Å": 3.2, "film's_largest_move_Å": 1.9, "lesser_sites_passed": 2}, {"top_eV": 3.39, "neighbours_at_the_top_Å": "H 1.69, H 1.92, H 1.98, H 2.11, H 2.26", "next_site_eV": 1.59, "neighbours_there_Å": "H 1.72, H 2.15, N 2.18, N 2.20", "guest_moves_Å": 5.8, "film's_largest_move_Å": 5.4}, {"top_eV": 3.18, "neighbours_at_the_top_Å": "H 1.79, H 2.03, H 2.06, H 2.14, N 2.19, N 2.27, H 2.27", "next_site_eV": 0.44, "neighbours_there_Å": "H 1.73, N 1.96, N 2.17, H 2.26", "guest_moves_Å": 5.6, "film's_largest_move_Å": 5.4, "lesser_sites_passed": 1}], "film's_bonds_changed_at_the_end": {"broken": {"Si–H": 1}, "made": {"Si–N": 1}}, "lasting_change_in_the_film_eV": -2.54}}, "cell 3": {"search": "6 paths that a learned potential proposed, 161 pulls (34 of them drawing together atoms of the film that had lost a bond) and 6 bands met 110 sites and 29 converged saddles, in 9,323 force calls, of which the last 3,549 gained little or nothing.", "barrier_eV": {"r²SCAN": 2.63, "r²SCAN+rVV10": 2.57, "PBEsol": 2.07, "HSE06": 2.49, "DD-PBE0": 2.57}, "r²SCAN": {"lowest_site": {"film's_bonds_changed": {"broken": {"N–H": 1}}, "neighbours_Å": "H 1.73, N 2.04, N 2.27", "guest's_Bader_charge_e": 1.67, "cell's_moment_μB": 0, "film's_strain_energy_eV": 5.3, "atoms_within_3.6_Å_of_the_guest_xyz": "H -1.15 0.50 -1.19; N -0.48 -0.11 1.98; N 1.99 -0.46 -0.97; H -0.66 -2.17 0.59; Si -0.65 -1.79 2.07; H 1.89 2.06 0.98; H 2.40 0.07 1.87; H -0.73 -1.79 -2.59; Si 2.06 0.48 -2.46; H -3.25 0.47 0.92; H -0.56 2.79 -1.91; H 0.29 3.43 -0.52; C 3.09 -0.71 1.53; Si 2.49 -2.17 -1.28; Si -0.54 0.73 3.46; N 2.20 2.05 -1.95"}, "highest_top": {"distance_from_the_lowest_site_Å": 9.5, "film's_bonds_changed_since_then": {"made": {"N–H": 1}}, "neighbours_Å": "H 2.14", "guest's_Bader_charge_e": 0.47, "cell's_moment_μB": 0, "highest_filled_level": {"over_the_film's_valence_edge_eV": 2.11, "share_on_the_guest": 0.43}, "film's_strain_energy_eV": 0.25, "atoms_within_3.6_Å_of_the_guest_xyz": "H -0.62 0.96 -1.81; H -2.07 0.06 1.07; H 1.95 -0.76 1.20; H 2.38 -1.02 -0.48; C 2.44 -1.46 0.52; H -0.87 -2.74 0.75; N 1.21 2.93 0.54; Si -1.67 2.00 -2.00; H -0.14 -2.38 2.31; N -1.73 2.84 -0.38; C -0.10 -3.05 1.45; H 2.20 1.40 -2.18; C -2.96 -0.13 1.70; H 0.23 3.11 -1.69; H -0.07 1.67 3.15; Si 1.58 -3.13 0.66; Si -0.15 3.55 -0.36"}, "hops": [{"top_eV": 2.54, "neighbours_at_the_top_Å": "H 1.83, N 2.20, H 2.30", "next_site_eV": 1.81, "neighbours_there_Å": "none (the nearest is H at 2.53)", "guest_moves_Å": 1.5, "film's_largest_move_Å": 2.5}, {"top_eV": 2.63, "neighbours_at_the_top_Å": "H 2.14", "next_site_eV": 1.81, "neighbours_there_Å": "none (the nearest is H at 2.53)", "guest_moves_Å": 11.1, "film's_largest_move_Å": 0.0, "lesser_sites_passed": 3}], "film's_bonds_changed_at_the_end": {"made": {"N–H": 1}}, "lasting_change_in_the_film_eV": 0.0}}, "cell 4": {"search": "3 paths that a learned potential proposed, 160 pulls and 13 bands met 91 sites and 28 converged saddles, in 9,403 force calls, of which the last 4,096 gained little or nothing.", "barrier_eV": {"r²SCAN": 2.56, "r²SCAN+rVV10": 2.49, "PBEsol": 2.03, "HSE06": 2.45, "DD-PBE0": 2.54}, "r²SCAN": {"lowest_site": {"film's_bonds_changed": {"broken": {"Si–C": 1}}, "neighbours_Å": "C 2.17, H 2.19, N 2.30, C 2.36, Si 2.40, Si 2.55", "guest's_Bader_charge_e": 1.6, "cell's_moment_μB": 0, "highest_filled_level": {"over_the_film's_valence_edge_eV": 0.71, "share_on_the_guest": 0.17}, "film's_strain_energy_eV": 2.31, "atoms_within_3.6_Å_of_the_guest_xyz": "C 1.40 -1.53 0.65; H 0.42 -2.04 0.68; N 1.53 1.19 1.23; C 0.84 0.12 -2.20; Si -1.93 1.41 -0.09; Si 2.08 -0.79 -1.25; H 1.08 1.91 1.78; Si 1.90 -0.33 2.09; Si 0.66 1.97 -2.09; C -0.81 2.71 -1.13; Si 2.67 1.87 0.02; C 3.40 0.30 -0.54; H -2.82 0.15 -2.02; H -2.60 2.20 1.00; C -3.33 0.59 -1.14"}, "highest_top": {"distance_from_the_lowest_site_Å": 8.9, "film's_bonds_changed_since_then": {"made": {"Si–C": 1}}, "neighbours_Å": "H 2.24, N 2.53", "guest's_Bader_charge_e": 0.54, "cell's_moment_μB": 0, "highest_filled_level": {"over_the_film's_valence_edge_eV": 2.63, "share_on_the_guest": 0.39}, "film's_strain_energy_eV": 0.21, "atoms_within_3.6_Å_of_the_guest_xyz": "H 2.14 0.60 -0.27; H -1.73 0.90 -1.45; H 1.40 0.78 1.88; H -2.13 -1.08 -0.80; N -1.43 -0.38 2.05; H -1.32 -1.39 1.98; H 0.69 -2.32 -1.64; N 1.56 -2.21 1.47; H 0.66 -2.67 1.51; Si -2.94 0.04 1.29; C -3.10 -0.99 -0.29; H 1.27 2.64 -1.63; C -2.23 1.83 -1.78; C 2.11 0.44 2.64; N -2.75 1.75 1.01"}, "hops": [{"top_eV": 1.17, "neighbours_at_the_top_Å": "N 1.99, Si 2.42", "next_site_eV": 0.81, "neighbours_there_Å": "N 1.98, N 2.17, Si 2.46, C 2.71", "guest_moves_Å": 2.6, "film's_largest_move_Å": 1.6, "lesser_sites_passed": 1}, {"top_eV": 1.89, "neighbours_at_the_top_Å": "H 2.05, N 2.13, N 2.30, C 2.75", "next_site_eV": 0.67, "neighbours_there_Å": "N 2.06, N 2.18, Si 2.51", "guest_moves_Å": 0.3, "film's_largest_move_Å": 3.2}, {"top_eV": 2.04, "neighbours_at_the_top_Å": "H 2.19, N 2.28", "next_site_eV": 1.86, "neighbours_there_Å": "H 2.31", "guest_moves_Å": 1.7, "film's_largest_move_Å": 1.4, "lesser_sites_passed": 1}, {"top_eV": 2.07, "neighbours_at_the_top_Å": "none (the nearest is H at 2.48)", "next_site_eV": 1.91, "neighbours_there_Å": "none (the nearest is H at 2.58)", "guest_moves_Å": 3.6, "film's_largest_move_Å": 1.8, "lesser_sites_passed": 1}, {"top_eV": 2.56, "neighbours_at_the_top_Å": "H 2.24, N 2.53", "next_site_eV": 2.01, "neighbours_there_Å": "N 2.32, N 2.61", "guest_moves_Å": 4.7, "film's_largest_move_Å": 1.3, "lesser_sites_passed": 1}], "film's_bonds_changed_at_the_end": {"made": {"Si–C": 1}}, "lasting_change_in_the_film_eV": -0.07}}}, "doubts": ["Some of these results are doubtful; see the notes after them."], "notes_on_the_results": {"doubts": ["In cell 1 the guest leaves the film damaged, so a lower way probably exists, which may be a collective one."]}, "run_times": ["further relaxations at one charge, in r²SCAN at the searches' cutoff, in our DFT code, 4 runs (141 atoms): 903 to 1,507 s each on 8 vCPUs (AMD EPYC).", "a stretch of the search for hops, in r²SCAN at the searches' cutoff, in our DFT code, 14 runs (141 atoms): 4 to 7,846 s each on 8 vCPUs (AMD EPYC, Intel Xeon).", "searches for saddles and their ends with a learned potential, and not DFT, 8 runs (141 atoms): 246 to 779 s each on one shared H100.", "saddles from proposed paths, in r²SCAN at the searches' cutoff, in our DFT code, 4 runs (141 atoms): 1,491 to 5,274 s each on 8 vCPUs (AMD EPYC).", "single points in r²SCAN, with the search for lower states, in our DFT code, 12 runs (140 to 141 atoms): 50 to 532 s each on 8 vCPUs (AMD EPYC, Intel Xeon).", "single points in r²SCAN, then r²SCAN+rVV10, then PBEsol, with the search for lower states, in our DFT code, 9 runs (141 atoms): 52 to 725 s each on 8 vCPUs (AMD EPYC).", "single points in HSE06, then DD-PBE0, with the search for lower states, in our DFT code, 9 runs (141 atoms): 13 to 37 s each on one H200.", "relaxations of the film with the guest taken out, in r²SCAN at the searches' cutoff, in our DFT code, 4 runs (140 atoms): 201 to 692 s each on 4 vCPUs (AMD EPYC, Intel Xeon).", "bands that could complete a lower chain, in r²SCAN at the searches' cutoff, in our DFT code (141 atoms): 72 s on one H100."]}